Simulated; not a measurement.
{"formula": "C4H8Br2CdN8", "space_group": "P2_1/c", "property": "band gap", "method": {"name": "HSE06, without phonons or spin–orbit coupling, but for the values that name the coupling", "program": "dft", "known_error": "In our tests on ten ionic halides to which it gave 4 to 6 eV, HSE06 was 1.1 to 2.6 eV narrower than the measured band gap."}, "structure": {"cell": {"a": 3.895, "b": 8.33, "c": 17.27, "beta": 101.29}, "sites": [["Cd", "2a", 0, 0, 0], ["C", "4e", -0.0059, 0.0131, 0.8103], ["C", "4e", 0.2049, 0.011, 0.6943], ["N", "4e", 0.0525, 0.5602, 0.2489], ["N", "4e", 0.0866, 0.5646, 0.6324], ["N", "4e", 0.2523, 0.5784, 0.1337], ["N", "4e", 0.3114, 0.1631, 0.7001], ["H", "4e", 0.1905, 0.697, 0.1318], ["H", "4e", 0.2178, 0.2379, 0.7376], ["H", "4e", 0.3591, 0.5318, 0.0899], ["H", "4e", 0.3971, 0.2142, 0.6539], ["Br", "4e", 0.4768, 0.7339, 0.4746]], "relaxed_in": "r²SCAN+rVV10", "starting_structure": "a calculated one from the Materials Project"}, "values": {"band_gap_eV": 4.74, "gap_type": "direct", "valence_top_at": "Γ", "conduction_bottom_at": "Γ", "least_direct_gap_eV": 4.74, "band_gap_with_spin_orbit_eV": 4.71}, "ground_state": {"method": "r²SCAN+rVV10", "program": "dft", "energy_above_hull_meV_per_atom": 95, "band_gap_eV": 4.03, "magnetic_order": "none"}, "notes_on_the_results": {"notes": ["The gap with spin–orbit coupling is HSE06's, less the 0.03 eV that the coupling takes from the gap in r²SCAN on this structure."]}, "run_times": {"this_property": ["HSE06 single point with band energies (46 atoms, 18 k-points, bands at 6 k-points): 54 s on 16 vCPUs (AMD EPYC).", "r²SCAN single point (46 atoms, 16 k-points): 16 s on 4 vCPUs (AMD EPYC).", "r²SCAN single point (46 atoms, 80 k-points): 18 s on 16 vCPUs (AMD EPYC).", "r²SCAN single point with band energies, 2 runs (46 atoms, 16 k-points): 10 s (bands at 5 k-points) and 17 s (bands at 36 k-points) on 16 vCPUs (AMD EPYC).", "r²SCAN+SOC single point with band energies (46 atoms, 16 k-points, with a search for the band edges over many further k-points): 23 s on 16 vCPUs (AMD EPYC).", "Together these used 34 vCPU-minutes.", "Of these, the runs added for a study of the band edges with spin–orbit coupling (methods run: r²SCAN, r²SCAN+SOC) used 19 vCPU-minutes.", "A calculation may also rest on runs that weren't added for it."]}}